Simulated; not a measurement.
{"title": "H* + H* → H₂(g), with both atoms from the first of two neighbouring top atoms that aren't dimerised (SiH–H and SiH–H) on H-covered Si(001)-2×1, strained by −1.5% in its plane", "sort": "recombinative desorption", "process": "epitaxy on Si from the vapour, or its doping, pretreatment or contamination", "equation": "H* + H* → H₂(g)", "surface": "H-covered Si(001)-2×1, strained by −1.5% in its plane: rows of dimers, of which one in eight is opened into two units like those of the dihydride. Each dangling bond bears H. The site is two neighbouring top atoms that aren't dimerised (Si and Si), which each bear H. Each also has an outer H. In this step both atoms leave the first. A later move of H from the second, which would give a monohydride dimer, wasn't sought. In the equation, * marks a group on the surface.", "series": [{"series": "recombinative desorption, as the site changes (reaction: H* + H* → H₂(g); crystal: Si; face: (001)-2×1; cover of the other sites: H; strain: strained by −1.5% in its plane)", "what_changes": "the site", "here": "with both atoms from the first of two neighbouring top atoms that aren't dimerised (SiH–H and SiH–H)"}, {"series": "recombinative desorption, as the strain changes (reaction: H* + H* → H₂(g); crystal: Si; face: (001)-2×1; cover of the other sites: H; with both atoms from the first of two neighbouring top atoms that aren't dimerised (SiH–H and SiH–H))", "what_changes": "the strain", "here": "strained by −1.5% in its plane"}, {"series": "recombinative desorption, as the reaction changes (crystal: Si; face: (001)-2×1; cover of the other sites: H; site: two neighbouring top atoms that aren't dimerised, of which only the first reacts; strain: strained by −1.5% in its plane)", "what_changes": "the reaction", "here": "H* + H* → H₂(g), with both atoms from the first of two neighbouring top atoms that aren't dimerised (SiH–H and SiH–H)"}, {"series": "recombinative desorption, as the crystal changes (reaction: H* + H* → H₂(g); face: (001)-2×1; cover of the other sites: H; site: two neighbouring top atoms that aren't dimerised, of which only the first reacts; strain: strained by −1.5% in its plane)", "what_changes": "the crystal", "here": "Si, with both atoms from the first of two neighbouring top atoms that aren't dimerised (SiH–H and SiH–H)"}], "method": {"slab": "The slab has 7 atomic layers, and was built, before its strain, at the bulk's r²SCAN+rVV10 lattice constants. Its lowest two layers are held, as is the underside's ending of H. The top's reconstruction and cover were chosen, and weren't tested against others. For this record DFT relaxed all but the 64 held atoms of the slab's 162 (Si₁₁₂H₅₀), in a periodic cell of 15.14 by 15.14 Å at 90° (2.29 nm²) that is 25 Å high.", "dft": "Plane-wave PAW DFT in our DFT code, with a cutoff of 510 eV (around which the plane waves fade out), the single k-point (0.25, 0.25), Gaussian smearing of 0.02 eV and a dipole correction. Each gas is one molecule in a box, at the same cutoff. Structures were converged on r²SCAN+rVV10's own forces, to 0.03 eV/Å unless a doubt says otherwise, by our optimiser, in which a learned potential only chooses the next point. Each energy is then a single point with a search for lower electronic states, magnetic ones included. The values in HSE06-D3(BJ), rev-vdW-DF2, RPBE and ωB97M-V are such single points on r²SCAN+rVV10's structures, and not those methods' own minima or saddles. RPBE has no dispersion term, so can put a state that dispersion binds, as it does a large adsorbed molecule, far too high.", "search": "Paths were searched with the potential PET-MAD (PET-MAD-S 1.6, learned from r²SCAN without spin), with D3(BJ) added. From 1 choice of reacting atoms it relaxed 390 poses with the bonds half made, tried to climb from 15 of them to saddles, and drove the bonds from 40 other starts, and found 53 paths, repeats included. 3 of the lowest paths were then tried in DFT. The record gives one that runs downhill from the gas if there is one, and otherwise the lowest, preferring those without side reactions. Each saddle has a negative curvature in DFT, and was followed down on both sides. A lower path, or another reaction altogether, may exist.", "clusters": "A value “on a cluster” is the slab's in ωB97M-V, plus the named method's less ωB97M-V's on H12Si4, which is cut from each structure around the reacting atoms, with H on its 8 cut bonds. A gas is its own cluster. Those runs are our DFT code's, all-electron and scalar-relativistic, with the functionals in x2c-TZVPPall with added diffuse functions, and with no counterpoise correction. CCSD(T) is on restricted Hartree–Fock orbitals, with a frozen core and frozen natural orbitals, in x2c-TZVPPall, and MP2 adds the step to x2c-QZVPPall with diffuse functions, without extrapolating. Whatever the cluster leaves out, such as most of a molecule's binding by dispersion, stays the hybrid's. As a test of the cut, the change from r²SCAN+rVV10 to ωB97M-V in the barrier differs by 0.03 eV between cluster and slab, or 2% of that value.", "zero_point_terms": "They are harmonic, from the vibrations of 7 atoms at and around the reacting bonds, with all the others held. Each is for r²SCAN+rVV10's own states, and needn't suit a method whose value is between others.", "warnings": "The optimiser's points go through the program's interface for dynamics, which can warn of a trajectory's energy whenever the search jumps to an unrelated structure. A real change of electronic state at a given structure shows against its single point, and is then listed as a doubt."}, "known_errors": ["This sort of step missed our check against measurements. Against 6 measured barriers to the desorption of H₂ from Si, Ge and diamond, and of HCl and HBr from Ge, with zero-point terms added and the lowest of our mechanisms for each, r²SCAN+rVV10 was off by 0.33 eV on average (15% of their mean size), and too high in 4. On the same structures the error was 0.34 eV (15%) in HSE06-D3(BJ), 0.43 eV (19%) in rev-vdW-DF2, 0.49 eV (21%) in RPBE. Of 8 differences over 0.3 eV between those cases, r²SCAN+rVV10 had the right sign in 8, and was off by 0.63 eV (39%) on average. Most of the references rest on desorption peaks with an assumed prefactor, and are uncertain by about 15%. The largest misses, on diamond, are each for one mechanism. ", "In 94 random steps of this kind, a second search with two to four times the tries found a path more than 0.1 eV lower, or one with no barrier, in 6, where barriers averaged 1.0 eV. Six slower ones hadn't ended, and neither search can find a mechanism that wasn't among its routes.", "On our structures, mostly of non-metals, VASP's single points repeated 133 of r²SCAN+rVV10's barriers to 0.008 eV on average (1% of their mean size), and 159 reaction energies to 0.012 eV (1%). A finer k-mesh moved such values by under 0.01 eV on average (under 1%), and by 0.17 eV at most.", "Energies are electronic ones, extrapolated to no smearing, with no zero-point, thermal or entropy terms and no spin–orbit coupling. They hold for this slab and coverage, and the slab's size wasn't varied for this case."], "doubts": ["Some of these results are doubtful; see the notes after them."], "reacting_bonds": {"site_and_mechanism": "both atoms leave one Si atom", "bonds_to_form": ["H145–H161"], "bonds_to_break": ["Si11–H145", "Si11–H161"]}, "outcome": "One saddle was found on the path.", "values": [{"quantity": "barrier", "definition": "The energy of the saddle less that of the surface before the step.", "eV": {"r²SCAN+rVV10": 1.94, "CCSD(T) on a cluster": 2.08, "HSE06-D3(BJ)": 1.83, "rev-vdW-DF2": 1.76, "RPBE": 1.79, "ωB97M-V": 1.99}, "agreement": "The slab's 4 methods with dispersion span 0.23 eV, or 12% of r²SCAN+rVV10's value.", "zero_point_term_to_add_eV": {"r²SCAN+rVV10": -0.08}}, {"quantity": "reverse barrier", "definition": "The energy of the saddle less that of the path's end.", "eV": {"r²SCAN+rVV10": 0.02, "CCSD(T) on a cluster": -0.04, "HSE06-D3(BJ)": 0.0, "rev-vdW-DF2": 0.04, "RPBE": 0.04, "ωB97M-V": -0.05}, "agreement": "The slab's 4 methods with dispersion disagree on the sign, and span 0.09 eV.", "zero_point_term_to_add_eV": {"r²SCAN+rVV10": 0.01}}, {"quantity": "largest rise", "definition": "Each method's own largest rise from one state to a later one, between the reactants and the products, among the states that it calculated. In r²SCAN+rVV10 it's from the surface before the step to the saddle.", "eV": {"r²SCAN+rVV10": 1.94, "CCSD(T) on a cluster": 2.12, "HSE06-D3(BJ)": 1.83, "rev-vdW-DF2": 1.76, "RPBE": 1.79, "ωB97M-V": 2.04}, "agreement": "The slab's 4 methods with dispersion span 0.28 eV, or 14% of r²SCAN+rVV10's value.", "zero_point_term_to_add_eV": {"r²SCAN+rVV10": -0.08}}, {"quantity": "reaction energy", "definition": "The energy of the products apart less that of the surface before the step. It's negative where the step releases energy. The surface after was relaxed from this path's end, and may not be in its lowest form.", "eV": {"r²SCAN+rVV10": 1.69, "CCSD(T) on a cluster": 1.86, "HSE06-D3(BJ)": 1.7, "rev-vdW-DF2": 1.46, "RPBE": 1.28, "ωB97M-V": 1.84}, "agreement": "The slab's 4 methods with dispersion agree on the sign, and span 0.38 eV, or 22% of r²SCAN+rVV10's value. RPBE, without dispersion, has the same sign as r²SCAN+rVV10.", "zero_point_term_to_add_eV": {"r²SCAN+rVV10": -0.19}}, {"quantity": "reaction energy before anything leaves", "definition": "The energy of the path's end less that of the surface before the step.", "eV": {"r²SCAN+rVV10": 1.92, "CCSD(T) on a cluster": 2.12, "HSE06-D3(BJ)": 1.83, "rev-vdW-DF2": 1.72, "RPBE": 1.75, "ωB97M-V": 2.04}, "agreement": "The slab's 4 methods with dispersion agree on the sign, and span 0.32 eV, or 17% of r²SCAN+rVV10's value. RPBE, without dispersion, has the same sign as r²SCAN+rVV10.", "zero_point_term_to_add_eV": {"r²SCAN+rVV10": -0.09}}, {"quantity": "desorption energy of what leaves", "definition": "The energy of the products apart less that of the path's end. It includes the surface's relaxation afterwards, and no barrier to it was searched for.", "eV": {"r²SCAN+rVV10": -0.23, "CCSD(T) on a cluster": -0.26, "HSE06-D3(BJ)": -0.13, "rev-vdW-DF2": -0.25, "RPBE": -0.47, "ωB97M-V": -0.2}, "agreement": "The slab's 4 methods with dispersion agree on the sign, and span 0.12 eV, or 52% of r²SCAN+rVV10's value. RPBE, without dispersion, has the same sign as r²SCAN+rVV10.", "zero_point_term_to_add_eV": {"r²SCAN+rVV10": -0.11}}], "notes": ["Where two minima follow each other on the path, the saddle between them wasn't located. They can differ in conformation or in bonding.", "No rate is given, since the barrier or the vibrations that were calculated don't support one."], "states": {"about": "All of these are r²SCAN+rVV10's, unless a key names another method. An atom's number is its place in the cell, and a bonded neighbour is any atom within about 1.3 times the sum of the covalent radii, which at a saddle can be a mere contact. Energies count from the surface before the step, with any arriving gas far away. An imaginary wavenumber is from DFT's curvature along a direction that the optimiser's model gave, so its size is a lower limit. Stiff vibrations are the harmonic ones above 1300 cm⁻¹, of the atoms around the reacting bonds alone. Bader's charges are left out where their basins were doubtful, and on a slab with covalent bonds between like atoms, where their signs can mislead. Löwdin's are on another scale, and are too positive by the electrons that their orbitals miss, as their mean shows. A slab's gap and edges are those of the whole thin slab at its k-points, surface states and underside included, so they aren't the material's own. Those points omit Γ, so they can overstate even the slab's gap, and serve only to compare states. Where a molecule has no bound empty level, its LUMO is a state of its box. The dipole is the whole cell's, and is positive where its positive end is on top.", "in_order": [{"state": "the surface before the step", "is": "a minimum", "energy_eV": 0.0, "lengths_Å": {"H145–H161": 2.39, "Si11–H145": 1.49, "Si11–H161": 1.49}, "stiff_vibrations_per_cm": [2136, 2169, 2172, 2208], "bonded_neighbours_Å": {"Si11": "H161 1.49, H145 1.49, Si27 2.34, Si23 2.34", "H145": "Si11 1.49", "H161": "Si11 1.49"}, "loewdin_charges_e": {"Si11": 0.27, "H145": -0.07, "H161": -0.06, "mean of all atoms": 0.04}, "gap_eV": {"r²SCAN+rVV10": 1.92, "HSE06-D3(BJ)": 2.4}, "band_edges_from_the_vacuum_eV": {"r²SCAN+rVV10": {"highest_filled": -5.28, "lowest_empty": -3.36}, "HSE06-D3(BJ)": {"highest_filled": -5.54, "lowest_empty": -3.14}}, "dipole_e_Å": 0.23}, {"state": "the path's start", "is": "a minimum", "energy_eV": 0.0, "lengths_Å": {"H145–H161": 2.39, "Si11–H145": 1.49, "Si11–H161": 1.49}}, {"state": "intermediate 1", "is": "a minimum", "energy_eV": 1.93, "lengths_Å": {"H145–H161": 0.89, "Si11–H145": 1.75, "Si11–H161": 1.66}}, {"state": "the saddle", "is": "a saddle", "energy_eV": 1.94, "lengths_Å": {"H145–H161": 0.82, "Si11–H145": 1.91, "Si11–H161": 1.76}, "angles_deg": {"Si11–H145–H161": 67, "Si11–H161–H145": 88}, "imaginary_wavenumber_per_cm": 82, "stiff_vibrations_per_cm": [1898, 2132, 3118], "bonded_neighbours_Å": {"Si11": "H161 1.76, Si27 2.39, Si23 2.39", "H145": "H161 0.82", "H161": "H145 0.82, Si11 1.76"}, "loewdin_charges_e": {"Si11": 0.02, "H145": 0.1, "H161": 0.1, "mean of all atoms": 0.04}, "gap_eV": {"r²SCAN+rVV10": 1.9, "HSE06-D3(BJ)": 2.38}, "dipole_e_Å": 0.22}, {"state": "the path's end", "is": "a minimum", "energy_eV": 1.92, "lengths_Å": {"H145–H161": 0.78, "Si11–H145": 2.28, "Si11–H161": 1.96}, "stiff_vibrations_per_cm": [1683, 2134, 3721], "bonded_neighbours_Å": {"Si11": "H162 1.84, Si27 2.40, Si23 2.40", "H145": "H161 0.78", "H161": "H145 0.78"}, "loewdin_charges_e": {"Si11": 0.03, "H145": 0.05, "H161": 0.07, "mean of all atoms": 0.04}, "gap_eV": {"r²SCAN+rVV10": 1.88, "HSE06-D3(BJ)": 2.34}, "dipole_e_Å": 0.21, "other_bonds_since_the_reactants": "Si11–H162 formed"}, {"state": "the surface after the step", "is": "a minimum", "stiff_vibrations_per_cm": [1582, 2133], "bonded_neighbours_Å": {"Si11": "H162 1.72, Si27 2.38, Si23 2.38"}, "loewdin_charges_e": {"Si11": 0.03, "mean of all atoms": 0.04}, "gap_eV": {"r²SCAN+rVV10": 1.67, "HSE06-D3(BJ)": 2.18}, "band_edges_from_the_vacuum_eV": {"r²SCAN+rVV10": {"highest_filled": -5.24, "lowest_empty": -3.57}, "HSE06-D3(BJ)": {"highest_filled": -5.47, "lowest_empty": -3.29}}, "dipole_e_Å": 0.18, "other_bonds_since_the_reactants": "Si11–H162 formed"}, {"state": "the leaving gas", "is": "a molecule of H₂", "lengths_Å": {"H145–H161": 0.74}, "stiff_vibrations_per_cm": [4430], "bonded_neighbours_Å": {"H145": "H161 0.74", "H161": "H145 0.74"}, "loewdin_charges_e": {"H145": 0.04, "H161": 0.04, "mean of all atoms": 0.04}, "homo_lumo_gap_eV": {"r²SCAN+rVV10": 10.91, "HSE06-D3(BJ)": 11.49}}]}, "structures": {"about": "Positions in Å of the reacting groups and the atoms that hold them, with the vacuum along +z. The slab is periodic in its plane, so two bonded atoms may be printed a cell apart. The minima and saddles are r²SCAN+rVV10's.", "the path's start": "Si11 7.42 7.57 15.21; Si23 7.62 5.67 13.86; Si27 7.62 9.47 13.86; H145 6.04 7.57 15.77; H161 8.37 7.57 16.35; H162 10.55 7.57 16.35", "the saddle": "Si11 7.71 7.57 15.43; Si23 7.64 5.73 13.90; Si27 7.64 9.41 13.90; H145 5.86 7.57 14.95; H161 5.98 7.57 15.76; H162 9.89 7.57 15.85", "the path's end": "Si11 7.83 7.57 15.46; Si23 7.66 5.75 13.91; Si27 7.66 9.39 13.91; H145 5.58 7.58 15.13; H161 5.91 7.57 15.84; H162 9.66 7.57 15.63"}, "notes_on_the_results": {"doubts": ["Intermediate 1 lies 1.93 eV above the path's start. No path up to it was converged, so a higher saddle may lie there.", "The products apart lie below the path's end, so the surface or the molecule has rearranged, and the desorption energy is no plain binding energy."]}, "run_times": ["relaxations with the learned potential PET-MAD and D3(BJ) (162 atoms): 18 s on 8 vCPUs (AMD EPYC).", "search for the step's paths with the learned potential PET-MAD and D3(BJ) (162 atoms): 5,240 s on 16 vCPUs (AMD EPYC).", "r²SCAN+rVV10 relaxation in our DFT code, with the learned potential PET-MAD choosing the steps, 2 runs (160 to 162 atoms): 79 to 119 s each on 16 vCPUs (AMD EPYC, Intel Xeon).", "r²SCAN+rVV10 single point in our DFT code, with a search for lower electronic states, 7 runs (160 to 162 atoms): 79 to 671 s each on 16 vCPUs (AMD EPYC, AMD EPYC 9755, Intel Xeon).", "r²SCAN+rVV10 search for saddles and their ends in our DFT code, with the learned potential PET-MAD choosing the steps (162 atoms): 2,974 s on 16 vCPUs (AMD EPYC).", "r²SCAN+rVV10 relaxation of a molecule in our DFT code, with the learned potential PET-MAD choosing the steps (2 atoms): 17 s on 8 vCPUs (Intel Xeon).", "r²SCAN+rVV10 single point of a molecule in our DFT code, with a search for lower electronic states (2 atoms): 30 s on 8 vCPUs (AMD EPYC 9755).", "rev-vdW-DF2 single point of a molecule in our DFT code, with a search for lower electronic states (2 atoms): 20 s on 8 vCPUs (Intel Xeon).", "RPBE single point of a molecule in our DFT code, with a search for lower electronic states (2 atoms): 6 s on 8 vCPUs (AMD EPYC).", "HSE06-D3(BJ) single point of a molecule in our DFT code, with a search for lower electronic states (2 atoms): 18 s on 8 vCPUs (Intel Xeon).", "ωB97M-V single point of a molecule in our DFT code, with a search for lower electronic states (2 atoms): 29 s on 8 vCPUs (AMD EPYC).", "rev-vdW-DF2 single point in our DFT code, with a search for lower electronic states (162 atoms): 84 s on 16 vCPUs (AMD EPYC).", "RPBE single point in our DFT code, with a search for lower electronic states (162 atoms): 57 s on 16 vCPUs (AMD EPYC).", "HSE06-D3(BJ) single point in our DFT code, with a search for lower electronic states (162 atoms): 25 s on one H200.", "ωB97M-V single point in our DFT code, with a search for lower electronic states (162 atoms): 53 s on one H200.", "rev-vdW-DF2 single points on 3 structures in our DFT code, with a search for lower electronic states (162 atoms): 201 s on 16 vCPUs (AMD EPYC).", "RPBE single points on 3 structures in our DFT code, with a search for lower electronic states (162 atoms): 223 s on 16 vCPUs (AMD EPYC).", "HSE06-D3(BJ) single points on 3 structures in our DFT code, with a search for lower electronic states (162 atoms): 61 s on one H100.", "ωB97M-V single points on 3 structures in our DFT code, with a search for lower electronic states (162 atoms): 199 s on one H100.", "r²SCAN+rVV10 force constants by finite differences in our DFT code, 4 runs (160 to 162 atoms): 270 to 789 s each on 16 vCPUs (AMD EPYC, Intel Xeon).", "r²SCAN+rVV10 force constants by finite differences in our DFT code (2 atoms): 24 s on 8 vCPUs (AMD EPYC).", "single points of a molecule or a capped cluster in HSE06-D3(BJ), ωB97M-V, r²SCAN+rVV10, in a triple-zeta basis, in our DFT code, 5 runs (2 to 16 atoms): 7 to 27 s each on 8 vCPUs (AMD EPYC, Intel Xeon).", "CCSD(T) of a molecule or a capped cluster in a triple-zeta basis, with MP2 in a quadruple-zeta one, in our DFT code, 5 runs (2 to 16 atoms): 11 to 268 s each on 8 vCPUs (AMD EPYC, Intel Xeon)."]}